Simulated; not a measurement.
{"reaction": "[Al(H₂O)₆]³⁺ + C₇H₄O₃²⁻ ⇌ [Al(C₇H₄O₃)(H₂O)₄]⁺ + 2 H₂O", "what": "Binding of C₇H₄O₃²⁻, to give Al(III) with 1 × salicylate, at a net charge of +1", "ligand": {"name": "salicylate", "as_a_neutral_molecule": "C₇H₆O₃", "SMILES_without_its_movable_protons,_and_with_its_donors_numbered": "[O-:1]c1ccccc1C([O-:2])=[O:3]"}, "about": "An equilibrium in water at 25 °C and infinite dilution, of the sort that decides what wet etches, cleans and polishes dissolve and keep in solution. A complex here has one central atom, and is given in its lowest form found, with whatever number of bound waters that has. Ions and ligands are crossed to fill series, so many of these species would really precipitate, polymerise or react further, or form too slowly to be seen, and none of that is considered.", "series": ["Binding of C₇H₄O₃²⁻, to give M(III) with 1 × salicylate, at a net charge of +1", "Binding of L, with a charge of −2, to give Al(III) with 1 × L, at a net charge of +1", "Binding of C₇H₄O₃²⁻, to give Al(III) with n × salicylate, at a net charge of +3 − 2n"], "method": {"solvent": "There are two models of the water, both inside a continuum. The fuller one gives each solute 12 explicit outer waters, beyond any that are bound to its centre. The other has no outer waters. The continuum has no hydrogen bonds, and hydrates small or highly charged ions too weakly, so without outer waters a reaction that neutralises charge is often too favourable by many powers of ten.", "structures": "The learned potential OrbMol-v2, with a cheap continuum and corrections from DFT, searched the number of bound waters, the donors, the protons' places, the shape and the conformation. The lowest forms were then relaxed in B3LYP-D4 by PySCF, in C-PCM water with SMD's radii, with def2-SVP on H to F, def2-TZVP on heavier atoms (less the main groups' f functions), and diffuse functions on N, chalcogens and halogens. They were ranked by their free energy in ωB97M-V, the main method, less 8 kJ/mol for each bound water, which is our estimate of its gain from outer waters. The lowest was given outer waters, as were any close second and any likely form with one or two more bound waters, which may last only among outer ones. The lowest of those was then taken, by that method and the potential's vibrations, or by DFT's own where those were in doubt. It's used in every method. The model with no outer waters uses the form from which that cluster was begun, which needn't be its own lowest. Except under its clusters, a species is described below as it is with no outer waters.", "outer_waters": "The learned potential searched about 250 arrangements of the outer waters on that form, and B3LYP-D4 relaxed the whole of the likeliest cluster in which the solute keeps its protons and ligands. Its vibrations are from one-sided differences of DFT's forces, less the potential's estimate of their anharmonic error. A solute X has the chemical potential of X(H₂O)₁₂, less that of (H₂O)₁₂ at a twelfth of the liquid's concentration. One minimum so stands for the liquid's many arrangements. Bound waters may come off as it relaxes, which leaves more than 12 outer ones, and those further ones are subtracted at water's own chemical potential. The solute's conformation isn't searched again among the waters, so it may keep an inner hydrogen bond that they would really open. A free ligand, or an ion with only water's ligands, usually has the mean of two or three independent searches. Any CCSD(T) value with outer waters is ωB97M-V's, plus what CCSD(T) changes in the reaction without them, in which each proton is for this counted as H₃O⁺ less H₂O. There is none if a species has another form among the waters.", "free_energies": "All methods share the terms for nuclear motion: a rigid rotor with B3LYP-D4's unscaled harmonic vibrations, from differences of its forces, with Grimme's free-rotor entropy for modes under about 100 cm⁻¹. Small imaginary wavenumbers, which waters' nearly free turns often give, count as real. The terms include the spin's multiplicity and the symmetry number, which for a complex and its clusters is that of its donors on the nearest ideal polyhedron, halved if it's chiral and its ligand isn't. A linear complex has the whole molecule's, if that is larger. Other forms, conformers and orbital degeneracy aren't counted. Solutes are at 1 mol/L, and water is the pure liquid.", "energies": "Final energies are single points by PySCF, in the def2-TZVPD basis with density fitting, in SMD's continuum of water at 25 °C, with SMD18's radii for Br and I and at least 2 Å for each metal. Elements past Kr have def2's scalar-relativistic core potentials, and there is no other relativity, no spin–orbit coupling and no counterpoise correction. The second continuum is C-PCM, with 1.2 times the van der Waals radii (1.32 Å for H, and at least 2.4 Å for metals) and no surface tensions. The values in a vacuum are on the same structures. There most ions with two or more negative charges don't bind their last electrons, which only the basis holds in. CCSD(T) is a composite estimate of its basis limit in a vacuum, with ωB97M-V's solvation energy added: Hartree–Fock in quadruple zeta, MP2's correlation extrapolated from triple and quadruple zeta (both by PySCF), and Psi4's DLPNO-CCSD(T) less its local MP2 in triple zeta, with its normal cut-offs, but for a tight one on pairs and looser ones on triples. The bases are jun-cc-pV(n+d)Z for H, B to F and Al to Cl, cc-pwCVnZ for the d block, and aug-cc-pwCVnZ less its highest diffuse shell for the heavier p block, with core potentials from Cu on. The d block's outer cores and the heavier p block's d shells are correlated, and other cores are frozen. On 14 small reactions of ours, the local approximation was 0.014 eV (0.6% of their mean size) from canonical CCSD(T) on average, and at most 0.04 eV (3%), and bound every complex a little too weakly.", "water": "With outer waters, a water molecule's chemical potential is the step from (H₂O)₁₂ to (H₂O)₁₃, by the means of about 16 searches of each. Without them, it's that of one molecule in the continuum, at 55.34 mol/L.", "properties": "Charges, spins and Wiberg's bond orders are of ωB97M-V's orbitals in SMD, in intrinsic atomic orbitals that are built on the free atoms' Hartree–Fock orbitals. The frontier levels are that calculation's too, where the lowest empty one is often a diffuse state, and the dipole is about the centre of mass.", "tests": "Of 464 species that were searched again with twice the starts, 13 came out over 14 kJ/mol lower with outer waters, which is 2.5 powers of ten in a constant, and 13 as much higher. The largest fall was 25 kJ/mol. Of 925 searches of outer waters on ions that had several, 1 ended over 25 kJ/mol above their middle one, or the lower of two. Such a stray is left out, but wouldn't be noticed in a complex with a ligand, which nearly always has only one. In 189 reactions with no outer waters, ωB97M-V/def2-QZVPPD was 2.9 kJ/mol from the main method on average (4.2% of their free energies' mean size). In 189 reactions with no outer waters, ωB97M-V by Psi4 was 0.9 kJ/mol from the main method on average (1.3% of their free energies' mean size).", "runs": "The runs below include those on rival forms, whose warnings needn't apply to the forms that are used."}, "results": [{"model": "with 12 outer waters", "equation": "[Al(H₂O)₆]³⁺ + C₇H₄O₃²⁻ ⇌ [Al(C₇H₄O₃)(H₂O)₄]⁺ + 2 H₂O", "known_error": "Against 553 binding constants that were measured, or follow from measured constants, ωB97M-V's values with 12 outer waters were 2.5 powers of ten off on average (50% of their mean size), with a mean error of +1.8. The other methods' average misses were: PBE0-D3(BJ) 3.3, r²SCAN-D4 2.9, CCSD(T) 2.5 (on 131). Between like-charged cases that differ only in the ion or the ligand, the 2741 changes were off by 67% of their measured mean size, and 92% of the 1754 of a power of ten or more had the right sign. Within one oxidation state, the 2708 changes were off by 67% of their measured mean size, and 92% of the 1736 of a power of ten or more had the right sign. The check of ωB97M-V, whose marks were 2 powers of ten, 50% and 85%, was missed. For the 172 with a ligand that we class, like this one, as binding by two donors, the mean error was +2.3, with a standard deviation of 1.8. For the 22 with this case's charges, the mean error was +1.6, with a standard deviation of 1.7. For the 10 with this ion, the mean error was +3.8, with a standard deviation of 4.7. For the 8 with this ligand, the mean error was +1.3, with a standard deviation of 1.3.", "scatter": "Independent searches of one solute's outer waters scatter by about 6 kJ/mol, which here is a standard deviation of about 1.3 in the value.", "log₁₀ K of binding": {"ωB97M-V": 16.2, "PBE0-D3(BJ)": 16.6, "r²SCAN-D4": 15.6, "CCSD(T)": 16.7}, "agreement": "The 4 methods agree in sign, and span 1.1, or 7% of ωB97M-V's value. They share the structures and the model of the water, whose errors aren't in that spread."}, {"model": "with no outer waters", "equation": "[Al(H₂O)₆]³⁺ + C₇H₄O₃²⁻ ⇌ [Al(C₇H₄O₃)(H₂O)₄]⁺ + 2 H₂O", "known_error": "Against 553 binding constants that were measured, or follow from measured constants, ωB97M-V's values with no outer waters were 9.3 powers of ten off on average (185% of their mean size), with a mean error of +9.3. The other methods' average misses were: PBE0-D3(BJ) 10.0, r²SCAN-D4 10.1, LC-ωPBE-D3(BJ) 10.4, CCSD(T) 9.1 (on 188). Between like-charged cases that differ only in the ion or the ligand, the 2741 changes were off by 121% of their measured mean size, and 93% of the 1754 of a power of ten or more had the right sign. Within one oxidation state, the 2708 changes were off by 120% of their measured mean size, and 93% of the 1736 of a power of ten or more had the right sign. The check of ωB97M-V, whose marks were 2 powers of ten, 50% and 85%, was missed. For the 172 with a ligand that we class, like this one, as binding by two donors, the mean error was +9.8, with a standard deviation of 4.6. For the 22 with this case's charges, the mean error was +14.4, with a standard deviation of 6.3. For the 10 with this ion, the mean error was +20.4, with a standard deviation of 11.9. For the 8 with this ligand, the mean error was +15.1, with a standard deviation of 3.9.", "log₁₀ K of binding": {"ωB97M-V": 34.7, "PBE0-D3(BJ)": 34.8, "r²SCAN-D4": 34.1, "LC-ωPBE-D3(BJ)": 35.0, "CCSD(T)": 35.1}, "agreement": "The 5 methods agree in sign, and span 1.0, or 3% of ωB97M-V's value. They share the structures and the model of the water, whose errors aren't in that spread.", "in_another_continuum": {"ωB97M-V in C-PCM": 48.1}}], "free_energy's_parts_kJ_per_mol": {"ωB97M-V energy in a vacuum": -2497.6, "ωB97M-V SMD solvation": 2313.3, "B3LYP-D4 nuclear motion, with spin and symmetry": -13.5, "total with no outer waters": -197.9, "ωB97M-V change to the model with outer waters": 105.1, "total with 12 outer waters": -92.8}, "species": [{"species": "[Al(H₂O)₆]³⁺", "spin": "singlet", "coordination_number": 6, "shape": "octahedral", "bonds_to_the_centre": [{"donor": "H₂O", "B3LYP-D4_lengths_Å": [1.901, 1.901, 1.902, 1.902, 1.902, 1.903], "ωB97M-V_bond_orders": [0.38, 0.38, 0.38, 0.38, 0.37, 0.38]}], "ωB97M-V_charges_e": {"Al": 1.6, "H₂O, on average": 0.23}, "most_positive_proton": {"on": "O", "ωB97M-V_charge_e": 0.462, "B3LYP-D4_bond_length_Å": 0.973}, "ωB97M-V_levels_eV": {"highest filled": -13.354, "lowest empty": 0.156}, "ωB97M-V_dipole_D": 2.11, "ωB97M-V_SMD_solvation_energy_kJ_per_mol": -1971.8, "CCSD_T1_diagnostic": 0.008, "B3LYP-D4_zero_point_energy_kJ_per_mol": 400.5, "B3LYP-D4_symmetric_stretch_of_the_bonds_to_the_centre_cm⁻¹": 475, "symmetry_number": 24, "searched": {"relaxations by the learned potential": 264, "constitutions ranked by DFT": 7, "forms that DFT began to relax": 2}, "its_clusters_with_outer_waters": [{"hydrogen_bonds_given_to_the_outer_waters": 12, "hydrogen_bonds_taken_from_them": 1, "ωB97M-V_charge_on_them_e": 1.05, "B3LYP-D4_bonds_to_the_centre_Å": {"H₂O": [1.897, 1.899, 1.904, 1.906, 1.91, 1.936]}, "ωB97M-V_chemical_potential_less_that_with_no_outer_waters_kJ_per_mol": -100.9}, {"hydrogen_bonds_given_to_the_outer_waters": 12, "hydrogen_bonds_taken_from_them": 1, "ωB97M-V_charge_on_them_e": 1.06, "B3LYP-D4_bonds_to_the_centre_Å": {"H₂O": [1.897, 1.903, 1.908, 1.912, 1.913, 1.917]}, "ωB97M-V_chemical_potential_less_that_with_no_outer_waters_kJ_per_mol": -102.1}, {"hydrogen_bonds_given_to_the_outer_waters": 12, "hydrogen_bonds_taken_from_them": 1, "ωB97M-V_charge_on_them_e": 1.04, "B3LYP-D4_bonds_to_the_centre_Å": {"H₂O": [1.903, 1.906, 1.907, 1.907, 1.916, 1.925]}, "ωB97M-V_chemical_potential_less_that_with_no_outer_waters_kJ_per_mol": -100.4}]}, {"species": "C₇H₄O₃²⁻", "spin": "singlet", "ωB97M-V_most_negative_donor's_charge_e": -0.87, "ωB97M-V_levels_eV": {"highest filled": -7.191, "lowest empty": 1.165}, "ωB97M-V_dipole_D": 13.85, "ωB97M-V_SMD_solvation_energy_kJ_per_mol": -875.1, "CCSD_T1_diagnostic": 0.0171, "B3LYP-D4_zero_point_energy_kJ_per_mol": 245.5, "symmetry_number": 1, "searched": {"relaxations by the learned potential": 176, "constitutions ranked by DFT": 1, "forms that DFT began to relax": 2}, "its_clusters_with_outer_waters": [{"hydrogen_bonds_given_to_the_outer_waters": 0, "hydrogen_bonds_taken_from_them": 7, "ωB97M-V_charge_on_them_e": -0.63, "ωB97M-V_chemical_potential_less_that_with_no_outer_waters_kJ_per_mol": -45.5}, {"hydrogen_bonds_given_to_the_outer_waters": 0, "hydrogen_bonds_taken_from_them": 7, "ωB97M-V_charge_on_them_e": -0.59, "ωB97M-V_chemical_potential_less_that_with_no_outer_waters_kJ_per_mol": -43.6}, {"hydrogen_bonds_given_to_the_outer_waters": 0, "hydrogen_bonds_taken_from_them": 8, "ωB97M-V_charge_on_them_e": -0.63, "ωB97M-V_chemical_potential_less_that_with_no_outer_waters_kJ_per_mol": -55.2}]}, {"species": "[Al(C₇H₄O₃)(H₂O)₄]⁺", "spin": "singlet", "coordination_number": 6, "shape": "octahedral", "opposite_each_other": ["H₂O and H₂O", "H₂O and carboxyl O of C₇H₄O₃", "H₂O and phenolic O of C₇H₄O₃"], "bonds_to_the_centre": [{"donor": "phenolic O of C₇H₄O₃", "B3LYP-D4_lengths_Å": [1.795], "ωB97M-V_bond_orders": [0.49]}, {"donor": "carboxyl O of C₇H₄O₃", "B3LYP-D4_lengths_Å": [1.818], "ωB97M-V_bond_orders": [0.46]}, {"donor": "H₂O", "B3LYP-D4_lengths_Å": [1.941, 1.948, 1.966, 1.973], "ωB97M-V_bond_orders": [0.35, 0.35, 0.34, 0.34]}], "ωB97M-V_charges_e": {"Al": 1.5, "C₇H₄O₃": -1.35, "H₂O, on average": 0.21}, "most_positive_proton": {"on": "O", "ωB97M-V_charge_e": 0.453, "B3LYP-D4_bond_length_Å": 0.973}, "ωB97M-V_levels_eV": {"highest filled": -8.389, "lowest empty": 0.4}, "ωB97M-V_dipole_D": 25.6, "ωB97M-V_SMD_solvation_energy_kJ_per_mol": -472.0, "CCSD_T1_diagnostic": 0.0129, "B3LYP-D4_zero_point_energy_kJ_per_mol": 524.0, "symmetry_number": 1, "searched": {"relaxations by the learned potential": 220, "constitutions ranked by DFT": 32, "forms that DFT began to relax": 9}, "other_forms": [{"form": "[Al(C₇H₅O₃)(OH)(H₂O)₃]⁺", "spin": "singlet", "shape": "octahedral", "donors": {"phenolic O of C₇H₅O₃": 1, "carboxyl O of C₇H₅O₃": 1, "OH": 1, "H₂O": 3}, "the_ligands'_movable_protons_are_on": {"carboxyl O": 1}, "free_energy_above_it_with_no_outer_waters_kJ_per_mol": {"ωB97M-V": 18.6, "PBE0-D3(BJ)": 18.0, "r²SCAN-D4": 15.5, "LC-ωPBE-D3(BJ)": 21.3}}], "B3LYP-D4_harmonic_wavenumbers_cm⁻¹": "16 59 88 112 115 137 148 158 173 174 196 216 226 237 257 290 301 311 318 352 377 398 417 424 441 444 458 466 500 523 548 597 666 674 681 694 722 722 735 782 824 873 900 906 996 1023 1055 1114 1146 1167 1256 1288 1368 1371 1486 1498 1580 1582 1600 1602 1604 1618 1658 3177 3191 3197 3211 3729 3731 3738 3740 3796 3797 3810 3812", "B3LYP-D4_atoms_Å": "Al 0.000 0.000 0.000; O 1.286 0.094 -1.249; C 1.730 -0.888 -2.027; C 2.691 -0.569 -3.013; C 3.202 -1.540 -3.864; C 2.770 -2.874 -3.764; C 1.828 -3.204 -2.798; C 1.292 -2.240 -1.919; C 0.293 -2.690 -0.907; O -0.225 -1.801 -0.102; O -0.042 -3.881 -0.822; H 3.022 0.470 -3.084; H 3.944 -1.260 -4.617; H 3.168 -3.639 -4.433; H 1.481 -4.234 -2.703; O -0.002 1.937 0.125; O -1.468 0.248 -1.294; O 1.351 -0.139 1.421; O -1.272 0.045 1.475; H 0.000 2.376 0.993; H 0.650 2.401 -0.429; H -2.006 1.057 -1.272; H -2.081 -0.495 -1.424; H 1.176 0.213 2.310; H 2.262 0.108 1.190; H -1.651 -0.811 1.738; H -2.007 0.683 1.459", "its_clusters_with_outer_waters": [{"hydrogen_bonds_given_to_the_outer_waters": 8, "hydrogen_bonds_taken_from_them": 3, "ωB97M-V_charge_on_them_e": 0.48, "B3LYP-D4_bonds_to_the_centre_Å": {"carboxyl O of C₇H₄O₃": [1.844], "phenolic O of C₇H₄O₃": [1.857], "H₂O": [1.91, 1.911, 1.948, 1.95]}, "ωB97M-V_chemical_potential_less_that_with_no_outer_waters_kJ_per_mol": -62.2}], "the_first_cluster's_B3LYP-D4_atoms_Å": "Al 0.000 0.000 0.000; O 1.174 0.224 -1.421; C 1.656 -0.736 -2.217; C 2.341 -0.342 -3.387; C 2.872 -1.282 -4.263; C 2.740 -2.654 -4.000; C 2.077 -3.057 -2.848; C 1.531 -2.126 -1.939; C 0.860 -2.645 -0.717; O 0.327 -1.812 0.112; O 0.816 -3.875 -0.491; H 2.444 0.726 -3.591; H 3.394 -0.943 -5.162; H 3.153 -3.395 -4.688; H 1.968 -4.118 -2.622; O -0.441 1.857 -0.076; O -1.490 -0.377 -1.196; O 1.411 0.357 1.297; O -1.173 -0.122 1.504; H -0.676 2.393 0.727; H -0.084 2.431 -0.792; H -2.172 0.340 -1.294; H -2.007 -1.205 -0.963; H 1.134 0.782 2.165; H 2.177 0.869 0.941; H -1.373 -0.996 1.950; H -2.001 0.399 1.522; O 0.575 2.740 -2.405; H 1.352 3.316 -2.464; H 0.920 1.825 -2.283; O -3.373 1.559 -1.349; H -4.162 1.321 -1.860; H -2.950 2.317 -1.836; O 3.294 1.602 -0.237; H 2.641 1.255 -0.882; H 3.196 2.566 -0.277; O -1.946 -2.295 2.779; H -1.711 -3.077 2.223; H -2.879 -2.088 2.551; O -2.968 -2.486 -0.517; H -2.438 -3.175 -0.057; H -3.530 -2.106 0.195; O -1.400 -4.282 0.975; H -1.592 -5.227 1.071; H -0.526 -4.215 0.502; O 0.578 1.438 3.570; H 0.133 0.670 4.002; H -0.145 2.002 3.222; O -2.078 3.548 -2.640; H -1.133 3.277 -2.661; H -2.338 3.637 -3.570; O -1.328 2.987 2.157; H -2.210 2.580 2.009; H -1.479 3.941 2.240; O -0.502 -0.849 4.726; H -1.030 -1.399 4.107; H -1.074 -0.718 5.497; O -3.527 1.406 1.357; H -4.307 1.836 1.740; H -3.568 1.564 0.379; O -4.300 -1.325 1.649; H -5.243 -1.420 1.851; H -4.136 -0.360 1.566"}], "run_times": ["a search by a learned potential (OrbMol-v2, with a cheap continuum), with single points by B3LYP-D4 in C-PCM water in PySCF, 3 runs (3 to 22 atoms): 18 to 202 s each on 8 vCPUs (AMD EPYC).", "relaxation of the likeliest forms by B3LYP-D4 in C-PCM water, in PySCF, 2 runs (14 to 19 atoms): 64 to 181 s each on 8 vCPUs (AMD EPYC).", "a search by a learned potential (OrbMol-v2, with a cheap continuum), with single points and forces by B3LYP-D4 in C-PCM water in PySCF (22 atoms): 209 s on 8 vCPUs (AMD EPYC).", "relaxation of the likeliest forms by B3LYP-D4 in C-PCM water, in PySCF (3 atoms): 17 s on 4 vCPUs (AMD EPYC).", "vibrations by B3LYP-D4 in C-PCM water, in PySCF, 2 runs (3 to 14 atoms): 5 to 431 s each on 4 vCPUs (AMD EPYC, Intel Xeon).", "def2-TZVPD single points in PySCF, in four functionals in SMD water, and in ωB97M-V also in C-PCM and a vacuum, 4 runs (3 to 19 atoms): 11 to 434 s each on 4 vCPUs (AMD EPYC, Intel Xeon).", "vibrations by B3LYP-D4 in C-PCM water, in PySCF, 3 runs (19 to 27 atoms): 289 to 1,078 s each on 16 vCPUs (AMD EPYC).", "a search of outer waters by a learned potential (OrbMol-v2, with a cheap continuum), 7 runs (50 to 63 atoms): 556 to 1,927 s each on 32 vCPUs (AMD EPYC, Intel Xeon).", "relaxation with outer waters by B3LYP-D4 in C-PCM water, in PySCF, 6 runs (50 to 55 atoms): 696 to 1,426 s each on 16 vCPUs (AMD EPYC, Intel Xeon).", "vibrations with outer waters by B3LYP-D4 in C-PCM water, in PySCF, 15 runs (50 to 63 atoms): 1,263 to 3,915 s each on 32 vCPUs (AMD EPYC, Intel Xeon).", "def2-TZVPD single points in PySCF, in three functionals in SMD water, 6 runs (50 to 55 atoms): 827 to 2,255 s each on 16 vCPUs (AMD EPYC).", "a search by a learned potential (OrbMol-v2, with a cheap continuum), with single points and forces by B3LYP-D4 in C-PCM water in PySCF (30 atoms): 990 s on 16 vCPUs (AMD EPYC).", "relaxation of the likeliest forms by B3LYP-D4 in C-PCM water, in PySCF (30 atoms): 1,269 s on 16 vCPUs (Intel Xeon).", "def2-TZVPD single points in PySCF, in four functionals in SMD water, and in ωB97M-V also in C-PCM and a vacuum, 4 runs (27 to 30 atoms): 679 to 863 s each on 8 vCPUs (AMD EPYC).", "relaxation with outer waters by B3LYP-D4 in C-PCM water, in PySCF (63 atoms): 1,382 s on 32 vCPUs (AMD EPYC).", "def2-TZVPD single points in PySCF, in three functionals in SMD water (63 atoms): 2,838 s on 32 vCPUs (AMD EPYC)."]}